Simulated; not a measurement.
{"film": "amorphous In–Ga–Zn oxide (In:Ga:Zn = 2:3:1)", "defect": "one added H", "method": "Plane-wave PAW DFT in VASP 6.6.1, with the potentials In_d, Ga_d_GW, Zn, O and H, at 450 eV, in a periodic amorphous cell of about 72 metal atoms, made self-consistent at the one k-point (¼, ¼, ¼). Each run begins with a rough one in PBEsol, which in a charged cell gives a BRMIX warning, as it starts from neutral atoms. Every run is a single point at a structure that r²SCAN relaxed in our DFT code, in a cell that a learned potential had quenched. A defect's structure is a minimum from a search about one site. It needn't be the lowest there, nor its charge the stable one. The cell has one defect for about 100 O, and a uniform background cancels any charge. Its O are matched to the perfect film's by the least movement, which also names any vacant site, and a distance from the defect is from the nearest of that site and its H. r²SCAN and LAK are meta-GGAs, and HSE06 is a screened hybrid. A shift is a core electron's binding energy, as XPS sees it, less its element's mean in the perfect cell. An initial-state shift has no hole, and is that of the depth of r²SCAN's 1s level, for the metals too. A shift with the hole comes from the cost in total energy of taking an electron from one atom's O 1s, In 3d, Ga 2p or Zn 2p shell and out of the cell, while the valence electrons relax, without spin, and the atoms and the other core electrons are held. That cost less the 1s level's depth is set against its mean over eight O, or two atoms of that metal, drawn at random from the perfect cell, and the difference is added to the initial-state shift. A defect's cell is aligned with the perfect one on the levels of the half of the atoms that lie furthest from the defect. The atoms described are any hydroxyl's O, the nearest metal to any H on metal and, where electrons are trapped, the nearby metal or pair of metals whose spheres gain most s electrons in r²SCAN. Beside an H, those must also match the metals that hold the electrons in our DFT code. If that leaves no O or no metal, the most changed one is added, which is that within 4 Å whose 1s level the defect moves most, up or down. In, Ga and Zn count as bonded to O within 2.65, 2.35 and 2.5 Å, and to H within 2.45, 2.2 and 2.25, and H to O within 1.3.", "film's_making": "The film is modelled by 8 cubic, periodic and stoichiometric cells of 174 atoms, with no surface and no hydrogen of their own. A learned potential cooled each from a melt, at 10 K/ps from 1,900 to 700 K, at no pressure. r²SCAN relaxed the cells to zero pressure, though a cube keeps a shear stress of about 1 GPa, and aged them: it put a vacancy (neutral, and +2) or a proton at each O, or a hydride beside each metal atom, relaxed, undid that and relaxed again, and kept any form that was over 0.04 eV lower with no O–O or metal–metal bond. A wider search can still find lower ones. A sputtered or ALD film isn't made so, and its structure may differ.", "known_errors": "An initial-state shift can have the wrong sign beside a defect: in our first 450 or so defects, r²SCAN's hole added 0.4 to 1.0 eV at a hydroxyl, and took 0.3 to 1.0 eV from a metal with trapped electrons, 0.2 ± 0.1 from a hydride's metal and 0.1 ± 0.2 from an O beside a vacancy. Beside a charged defect that was alone, with no free carriers, the shifts would be roughly 0.2 eV higher for each positive charge and lower for each negative one, which can be 100% of them, and that isn't added. The few drawn atoms leave the zero of the shifts with a hole unsure by about 0.04 eV, or 8% of a shift of 0.5 eV. In five defects' cells, a cutoff of 600 eV or four k-points moved r²SCAN's shifts by at most 0.01 eV, or 2% of their mean size. Between gases, such shifts were within about 5% of those of PySCF with all electrons, though each metal had only two or three gases. No larger cell was tried, and no second code has repeated a film.", "lab_check": "Against hydroxyls' measured O 1s shifts in eight crystalline hydroxides and oxyhydroxides, r²SCAN's were 14% (0.16 eV) off on average, mostly too small, which passes our bar of 25%. LAK's and HSE06's were 12% off. In amorphous InGaZnO₄, ZnGa₂O₄ and ZnAl₂O₄, seven separations of O 1s from a metal's line, less the same in that metal's own oxide, were 92% (0.23 eV) off in r²SCAN, which misses that bar, though the sources themselves scatter by 0.1 to 0.3 eV. The shifts of metal–metal bonds in GaSe and InSe had the right sign and were 33% too small, but are too few for a test. No shift at a vacancy or a hydride was checked.", "series": "XPS shifts: added H atoms in amorphous In–Ga–Zn oxide (In:Ga:Zn = 2:3:1)", "cell": {"name": "cell 5, site 122", "atoms_with_no_defect": "In24 Ga36 Zn12 O102", "side_Å": 12.95, "film's_density_g/cm³": 5.81}, "charge": "−1", "hydrogen_is": "a hydroxyl", "atoms_within_4_Å_of_the_defect_or_described_below,_by_their_numbers_in_this_cell,_xyz_in_Å": "H 174: 0.00 0.00 0.00; O 128: 0.76 0.62 0.28; O 88: -1.32 -0.68 0.20; In 4: -0.27 0.94 2.12; O 156: 1.48 -1.07 -1.52; Ga 36: 1.90 0.88 -1.35; Ga 26: -2.56 0.57 -0.35; Ga 25: 1.49 -2.19 0.08; Zn 70: -1.95 -2.11 -0.97; O 99: 0.91 2.51 -1.56; Ga 56: -0.11 -2.38 1.98; Zn 71: -0.04 -0.92 -2.98; O 100: -2.30 1.62 1.51; O 82: -2.21 2.08 -1.31; O 123: -0.67 -0.92 3.11; O 122: 2.00 0.70 2.58; Ga 37: -0.75 2.44 -2.34; Ga 28: 3.23 0.24 1.31; O 137: -0.72 -2.57 -2.34; O 129: -0.55 0.92 -3.43; O 135: 3.10 -1.61 0.89; O 95: -3.07 -0.61 -1.81; O 153: 3.44 1.14 -0.31; O 165: -0.01 3.16 1.89; In 22: 0.86 3.86 0.12", "about_this_form": ["A wider search in r²SCAN has since found a lower form at this site and charge.", "Its H is bonded as at charge +1, and metals nearby trap the two further electrons. Except in Ga-rich films with no In, such forms nearly always lie over their site's form at +1 in HSE06, even with the Fermi level at the conduction edge.", "The film doesn't go back once this defect is undone, so its changes include a lasting rearrangement."], "atoms": [{"line": "O 1s of atom 128", "is": "a hydroxyl's O", "neighbours_(and_how_many_O_each_metal_has)": "Ga at 2.00 Å (5 O), In at 2.14 Å (6 O); H at 1.022 Å", "from_the_defect_Å": 1.02, "in_the_perfect_film": "Ga at 1.83 Å (5 O), Zn at 2.09 Å (5 O), In at 2.10 Å (6 O)", "moved_from_there_Å": 1.92, "initial-state_shift_in_r²SCAN_eV": -0.39, "of_which_the_change_from_the_perfect_film_eV": 0.41, "shift_with_the_hole_eV": {"r²SCAN": -0.06, "LAK": 0.03, "HSE06": -0.08}}, {"line": "Ga 2p of atom 25", "is": "a metal with a share of the trapped electrons", "neighbours": "O at 1.89, 1.91 and 1.96 Å; nearest metal Ga at 2.49 Å", "from_the_defect_Å": 2.65, "in_the_perfect_film": "O at 1.82, 1.84, 1.85 and 1.90 Å; nearest metal Zn at 2.82 Å", "moved_from_there_Å": 0.39, "s_electrons_gained_in_r²SCAN": 0.1, "initial-state_shift_in_r²SCAN_eV": -0.02, "of_which_the_change_from_the_perfect_film_eV": -0.04, "shift_with_the_hole_eV": {"r²SCAN": -0.39, "LAK": -0.41, "HSE06": -0.43}}, {"line": "Ga 2p of atom 56", "is": "a metal with a share of the trapped electrons", "neighbours": "O at 1.86, 1.93 and 1.94 Å; nearest metal Ga at 2.49 Å", "from_the_defect_Å": 3.1, "in_the_perfect_film": "O at 1.82, 1.82, 1.84 and 1.85 Å; nearest metal Ga at 3.15 Å", "moved_from_there_Å": 0.44, "s_electrons_gained_in_r²SCAN": 0.08, "initial-state_shift_in_r²SCAN_eV": 0.01, "of_which_the_change_from_the_perfect_film_eV": 0.18, "shift_with_the_hole_eV": {"r²SCAN": -0.37, "LAK": -0.4, "HSE06": -0.41}}], "other_atoms_within_4_Å": {"columns": "the atom (and its neighbours), its distance from the defect in Å, its initial-state shift in r²SCAN, and the change in that from the perfect film, in eV", "rows": ["O 88 (GaZn, was Ga2Zn) 1.50 -1.01 -1.02", "In 4 (6 O) 2.34 0.11 -0.04", "O 156 (Ga2Zn2, was Ga2Zn) 2.37 0.05 0.11", "Ga 36 (5 O, was 4 O) 2.49 -0.07 0.00", "Ga 26 (5 O) 2.64 -0.59 0.03", "Zn 70 (4 O, was 5 O) 3.03 -0.53 -0.17", "O 99 (InGa2) 3.10 0.00 -0.32", "Zn 71 (4 O) 3.12 0.35 0.27", "O 100 (In2Ga2) 3.19 0.05 0.10", "O 82 (InGa2) 3.31 -0.42 -0.08", "O 123 (In2GaZn) 3.32 0.16 -0.07", "O 122 (InGa2) 3.34 -0.13 -0.39", "Ga 37 (4 O) 3.46 -0.07 -0.15", "Ga 28 (4 O) 3.50 -0.20 -0.18", "O 137 (GaZn2, was GaZn3) 3.55 -0.28 -0.71", "O 129 (Ga2Zn) 3.59 0.43 0.15", "O 135 (Ga3) 3.60 -0.17 -0.35", "O 95 (InGa2Zn) 3.61 -0.72 -0.10", "O 153 (In2Ga2, was InGa2) 3.63 -0.03 0.03", "O 165 (In4) 3.68 0.40 0.04", "In 22 (5 O) 3.96 0.45 0.06"]}, "initial-state_shifts_in_r²SCAN_of_the_cell's_101_O_other_than_a_hydroxyl's": {"mean_change_from_the_perfect_film_of_the_13_within_4_Å_eV": -0.2, "greatest_eV": {"here": 0.76, "at_the_same_sites_in_the_perfect_film": 1.01}, "number_over_+0.8_eV": {"here": 0, "at_the_same_sites_in_the_perfect_film": 2}}, "rough_addition_to_the_shifts_beside_the_defect_if_it_were_alone,_with_no_background_or_free_carriers,_as_a_point_charge_in_the_film's_calculated_static_permittivity_eV": -0.2, "mean_seconds_for_one_hole_on_16_vCPUs,_with_the_last_two_starting_from_r²SCAN's_orbitals": {"the start in PBEsol": 678, "r²SCAN": 476, "LAK": 592, "HSE06": 2936}, "run_times": ["r²SCAN ground state, with core levels and field gradients, in VASP, 2 runs (174 to 175 atoms): 768 to 1,162 s each on 16 vCPUs (AMD EPYC, Intel Xeon).", "single points with a core hole in r²SCAN, then LAK, then HSE06, in VASP, 3 runs (175 atoms): 3,234 to 5,891 s each on 16 vCPUs (AMD EPYC, Intel Xeon).", "LAK ground state, with core levels and field gradients, in VASP (175 atoms): 737 s on 16 vCPUs (Intel Xeon).", "HSE06 ground state, with core levels and field gradients, in VASP (175 atoms): 3,872 s on 16 vCPUs (Intel Xeon)."]}